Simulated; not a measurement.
{"formula": "ZnCrP2O7", "space_group": "P-1", "property": "infrared spectrum", "method": {"name": "r²SCAN+U (U = 1 eV on Cr), from the harmonic vibrations at Γ and the Born charges, with those charges from Berry phases, and with the electronic permittivity in HSE06", "program": "dft", "known_error": "In our tests of r²SCAN on 200 measured infrared and Raman lines of 41 crystals, half of the frequencies were within 1.6% and nine in ten within 7%, soft ones worst, but no intensity was compared with a measurement; none of those tests was on a magnet."}, "notes": ["In our tests HSE06's electronic permittivity was 5% below the measured one in MnO, and 7 to 25% below PBEsol+U's in four oxides.", "By symmetry, the optical modes are 33Ag, seen in Raman spectra alone; and 30Au, seen in infrared spectra alone.", "Only a few kinds of bond are examined in naming a mode's motion, so it may also stretch others.", "The lines are at their harmonic, transverse frequencies. Stability away from Γ wasn't calculated. Intensities are areas, averaged over directions and for a mole of the formula as it's written. A relative one has the largest as 100, and is null where symmetry forbids the line. Only the main shares of the kinetic energy are given.", "The remaining notes are on the crystal's structure and ground state.", "In our tests on oxides, the gap in r²SCAN with a U missed measured ones by 0.5 eV on average, and was about as often too wide as too narrow.", "r²SCAN+U can choose the wrong magnetic order, or give one to a crystal that really has none."], "caution": "The crystal's structure or ground state is in some doubt; see the notes after the results.", "structure": {"cell": {"a": 5.427, "b": 6.427, "c": 7.469, "alpha": 80.75, "beta": 87.35, "gamma": 71.97}, "sites": [["Zn", "2i", 0.1729, 0.3446, 0.3558], ["Cr", "2i", 0.2185, 0.8413, 0.824], ["P", "2i", 0.2787, 0.8002, 0.3826], ["P", "2i", 0.3146, 0.3144, 0.9078], ["O", "2i", 0.1068, 0.6512, 0.4296], ["O", "2i", 0.1177, 0.0426, 0.3236], ["O", "2i", 0.1429, 0.5457, 0.8278], ["O", "2i", 0.1967, 0.136, 0.8911], ["O", "2i", 0.4044, 0.3086, 0.1004], ["O", "2i", 0.4197, 0.7226, 0.2022], ["O", "2i", 0.4706, 0.7779, 0.5294]], "relaxed_in": "r²SCAN+U (U = 1 eV on Cr)", "starting_structure": "a calculated one from the Materials Project"}, "values": {"infrared_active_lines": 30, "strongest_line_cm-1": 1042, "its_intensity_km_per_mol": 1865, "total_intensity_km_per_mol": 8283, "highest_polar_longitudinal_frequency_cm-1": 1257, "lines": [{"frequency_cm-1": 85, "symmetry": "Ag", "relative_intensity": null, "raman_active": true, "kinetic_energy": "O 51%, Cr 27%"}, {"frequency_cm-1": 97, "symmetry": "Au", "relative_intensity": 3, "raman_active": false, "kinetic_energy": "Cr 57%, O 35%"}, {"frequency_cm-1": 102, "symmetry": "Ag", "relative_intensity": null, "raman_active": true, "kinetic_energy": "Cr 36%, Zn 29%, O 29%"}, {"frequency_cm-1": 108, "symmetry": "Ag", "relative_intensity": null, "raman_active": true, "kinetic_energy": "Zn 44%, O 33%"}, {"frequency_cm-1": 117, "symmetry": "Au", "relative_intensity": 7, "raman_active": false, "kinetic_energy": "Zn 68%, O 22%"}, {"frequency_cm-1": 129, "symmetry": "Au", "relative_intensity": 1, "raman_active": false, "kinetic_energy": "O 36%, Zn 34%, Cr 19%"}, {"frequency_cm-1": 131, "symmetry": "Ag", "relative_intensity": null, "raman_active": true, "kinetic_energy": "O 56%, Zn 22%"}, {"frequency_cm-1": 139, "symmetry": "Ag", "relative_intensity": null, "raman_active": true, "kinetic_energy": "O 43%, Cr 30%"}, {"frequency_cm-1": 147, "symmetry": "Au", "relative_intensity": 0, "raman_active": false, "kinetic_energy": "O 69%", "motion": "bends P₂O₇ groups"}, {"frequency_cm-1": 153, "symmetry": "Ag", "relative_intensity": null, "raman_active": true, "kinetic_energy": "Zn 66%, O 21%"}, {"frequency_cm-1": 161, "symmetry": "Au", "relative_intensity": 6, "raman_active": false, "kinetic_energy": "O 65%, Cr 17%"}, {"frequency_cm-1": 171, "symmetry": "Ag", "relative_intensity": null, "raman_active": true, "kinetic_energy": "O 56%, Cr 17%, Zn 16%"}, {"frequency_cm-1": 180, "symmetry": "Ag", "relative_intensity": null, "raman_active": true, "kinetic_energy": "Zn 57%, O 28%"}, {"frequency_cm-1": 186, "symmetry": "Au", "relative_intensity": 4, "raman_active": false, "kinetic_energy": "O 79%"}, {"frequency_cm-1": 187, "symmetry": "Ag", "relative_intensity": null, "raman_active": true, "kinetic_energy": "O 62%, P 19%"}, {"frequency_cm-1": 202, "symmetry": "Au", "relative_intensity": 5, "raman_active": false, "kinetic_energy": "O 56%, Zn 35%"}, {"frequency_cm-1": 206, "symmetry": "Ag", "relative_intensity": null, "raman_active": true, "kinetic_energy": "O 71%, Cr 21%", "motion": "turns P₂O₇ groups"}, {"frequency_cm-1": 225, "symmetry": "Ag", "relative_intensity": null, "raman_active": true, "kinetic_energy": "O 51%, Cr 26%"}, {"frequency_cm-1": 233, "symmetry": "Au", "relative_intensity": 0, "raman_active": false, "kinetic_energy": "O 64%, Zn 19%, Cr 16%"}, {"frequency_cm-1": 246, "symmetry": "Au", "relative_intensity": 7, "raman_active": false, "kinetic_energy": "O 67%, Zn 15%", "motion": "turns P₂O₇ groups"}, {"frequency_cm-1": 277, "symmetry": "Ag", "relative_intensity": null, "raman_active": true, "kinetic_energy": "O 76%, P 20%"}, {"frequency_cm-1": 289, "symmetry": "Ag", "relative_intensity": null, "raman_active": true, "kinetic_energy": "O 69%"}, {"frequency_cm-1": 293, "symmetry": "Au", "relative_intensity": 5, "raman_active": false, "kinetic_energy": "O 57%, P 17%, Cr 16%"}, {"frequency_cm-1": 313, "symmetry": "Au", "relative_intensity": 4, "raman_active": false, "kinetic_energy": "O 78%", "motion": "bends P₂O₇ groups"}, {"frequency_cm-1": 339, "symmetry": "Ag", "relative_intensity": null, "raman_active": true, "kinetic_energy": "O 73%, Cr 16%", "motion": "bends P₂O₇ groups"}, {"frequency_cm-1": 342, "symmetry": "Au", "relative_intensity": 5, "raman_active": false, "kinetic_energy": "O 69%, Cr 21%"}, {"frequency_cm-1": 346, "symmetry": "Ag", "relative_intensity": null, "raman_active": true, "kinetic_energy": "O 77%", "motion": "bends P₂O₇ groups"}, {"frequency_cm-1": 361, "symmetry": "Ag", "relative_intensity": null, "raman_active": true, "kinetic_energy": "O 82%", "motion": "bends P₂O₇ groups"}, {"frequency_cm-1": 368, "symmetry": "Au", "relative_intensity": 3, "raman_active": false, "kinetic_energy": "O 80%", "motion": "bends P₂O₇ groups"}, {"frequency_cm-1": 380, "symmetry": "Ag", "relative_intensity": null, "raman_active": true, "kinetic_energy": "O 71%, Cr 21%"}, {"frequency_cm-1": 381, "symmetry": "Au", "relative_intensity": 10, "raman_active": false, "kinetic_energy": "O 56%, Cr 35%", "motion": "stretches Cr–O"}, {"frequency_cm-1": 409, "symmetry": "Au", "relative_intensity": 4, "raman_active": false, "kinetic_energy": "O 82%", "motion": "bends P₂O₇ groups"}, {"frequency_cm-1": 417, "symmetry": "Ag", "relative_intensity": null, "raman_active": true, "kinetic_energy": "O 84%", "motion": "bends P₂O₇ groups"}, {"frequency_cm-1": 418, "symmetry": "Au", "relative_intensity": 3, "raman_active": false, "kinetic_energy": "O 89%", "motion": "bends P₂O₇ groups"}, {"frequency_cm-1": 432, "symmetry": "Ag", "relative_intensity": null, "raman_active": true, "kinetic_energy": "O 82%", "motion": "bends P₂O₇ groups"}, {"frequency_cm-1": 481, "symmetry": "Ag", "relative_intensity": null, "raman_active": true, "kinetic_energy": "O 95%", "motion": "bends P₂O₇ groups"}, {"frequency_cm-1": 495, "symmetry": "Au", "relative_intensity": 0, "raman_active": false, "kinetic_energy": "O 77%, P 18%", "motion": "bends P₂O₇ groups"}, {"frequency_cm-1": 523, "symmetry": "Au", "relative_intensity": 17, "raman_active": false, "kinetic_energy": "O 62%, P 31%", "motion": "bends P₂O₇ groups"}, {"frequency_cm-1": 527, "symmetry": "Ag", "relative_intensity": null, "raman_active": true, "kinetic_energy": "O 64%, P 32%", "motion": "bends P₂O₇ groups"}, {"frequency_cm-1": 527, "symmetry": "Au", "relative_intensity": 2, "raman_active": false, "kinetic_energy": "O 76%, P 23%", "motion": "bends P₂O₇ groups"}, {"frequency_cm-1": 542, "symmetry": "Au", "relative_intensity": 33, "raman_active": false, "kinetic_energy": "O 72%, P 27%", "motion": "bends P₂O₇ groups"}, {"frequency_cm-1": 550, "symmetry": "Ag", "relative_intensity": null, "raman_active": true, "kinetic_energy": "O 74%, P 24%", "motion": "bends P₂O₇ groups"}, {"frequency_cm-1": 562, "symmetry": "Ag", "relative_intensity": null, "raman_active": true, "kinetic_energy": "O 76%, P 20%", "motion": "bends P₂O₇ groups"}, {"frequency_cm-1": 580, "symmetry": "Au", "relative_intensity": 3, "raman_active": false, "kinetic_energy": "O 76%, P 22%", "motion": "bends P₂O₇ groups"}, {"frequency_cm-1": 582, "symmetry": "Ag", "relative_intensity": null, "raman_active": true, "kinetic_energy": "O 71%, P 29%", "motion": "bends P₂O₇ groups"}, {"frequency_cm-1": 588, "symmetry": "Au", "relative_intensity": 10, "raman_active": false, "kinetic_energy": "O 80%, P 19%", "motion": "bends P₂O₇ groups"}, {"frequency_cm-1": 602, "symmetry": "Ag", "relative_intensity": null, "raman_active": true, "kinetic_energy": "O 71%, P 24%", "motion": "bends P₂O₇ groups"}, {"frequency_cm-1": 722, "symmetry": "Au", "relative_intensity": 8, "raman_active": false, "kinetic_energy": "P 58%, O 41%", "motion": "stretches P–O symmetrically"}, {"frequency_cm-1": 726, "symmetry": "Ag", "relative_intensity": null, "raman_active": true, "kinetic_energy": "P 58%, O 42%", "motion": "stretches P–O symmetrically"}, {"frequency_cm-1": 932, "symmetry": "Au", "relative_intensity": 57, "raman_active": false, "kinetic_energy": "O 84%, P 16%", "motion": "stretches P–O"}, {"frequency_cm-1": 941, "symmetry": "Ag", "relative_intensity": null, "raman_active": true, "kinetic_energy": "O 82%, P 18%", "motion": "stretches P–O"}, {"frequency_cm-1": 1029, "symmetry": "Au", "relative_intensity": 13, "raman_active": false, "kinetic_energy": "O 76%, P 24%", "motion": "stretches P–O"}, {"frequency_cm-1": 1035, "symmetry": "Ag", "relative_intensity": null, "raman_active": true, "kinetic_energy": "O 69%, P 31%", "motion": "stretches P–O"}, {"frequency_cm-1": 1042, "symmetry": "Au", "relative_intensity": 100, "raman_active": false, "kinetic_energy": "O 59%, P 41%", "motion": "stretches P–O antisymmetrically"}, {"frequency_cm-1": 1052, "symmetry": "Ag", "relative_intensity": null, "raman_active": true, "kinetic_energy": "O 67%, P 33%", "motion": "stretches P–O"}, {"frequency_cm-1": 1055, "symmetry": "Au", "relative_intensity": 22, "raman_active": false, "kinetic_energy": "O 94%", "motion": "stretches P–O antisymmetrically"}, {"frequency_cm-1": 1065, "symmetry": "Ag", "relative_intensity": null, "raman_active": true, "kinetic_energy": "O 94%", "motion": "stretches P–O antisymmetrically"}, {"frequency_cm-1": 1085, "symmetry": "Ag", "relative_intensity": null, "raman_active": true, "kinetic_energy": "O 63%, P 37%", "motion": "stretches P–O antisymmetrically"}, {"frequency_cm-1": 1090, "symmetry": "Au", "relative_intensity": 33, "raman_active": false, "kinetic_energy": "O 60%, P 40%", "motion": "stretches P–O antisymmetrically"}, {"frequency_cm-1": 1136, "symmetry": "Ag", "relative_intensity": null, "raman_active": true, "kinetic_energy": "O 59%, P 41%", "motion": "stretches P–O antisymmetrically"}, {"frequency_cm-1": 1149, "symmetry": "Au", "relative_intensity": 61, "raman_active": false, "kinetic_energy": "O 62%, P 38%", "motion": "stretches P–O antisymmetrically"}, {"frequency_cm-1": 1169, "symmetry": "Ag", "relative_intensity": null, "raman_active": true, "kinetic_energy": "O 61%, P 39%", "motion": "stretches P–O antisymmetrically"}, {"frequency_cm-1": 1177, "symmetry": "Au", "relative_intensity": 17, "raman_active": false, "kinetic_energy": "O 61%, P 39%", "motion": "stretches P–O antisymmetrically"}]}, "ground_state": {"method": "r²SCAN+U", "program": "dft", "energy_above_hull_meV_per_atom": 28, "magnetic_order": "ferromagnetic", "kind_of_order_is_decided_in_this_method": false}, "notes_on_the_results": {"notes": ["The Born charges, as means over directions and each element's atoms, are 2.53 for Zn, 2.28 for Cr, 3.85 for P and −1.79 for O. A line's dipole needn't follow from the mean Born charges, since their principal values run from 1.75 to 2.60 for Cr and from −3.65 to −1.05 for O.", "The remaining notes are on the crystal's structure and ground state.", "The magnetic order is undecided, since the lowest states are too close to rank with confidence.", "The gap depends on the order: in r²SCAN+U and on the same k-points, another state, with opposed spins and no net moment, has a gap that is 0.20 eV wider."]}, "run_times": {"this_property": ["r²SCAN+U finite-difference Γ-point phonons with their ground state (22 atoms, 75 k-points, spin-polarised): 18 min on 16 vCPUs (Intel Xeon).", "r²SCAN+U single point with Berry-phase polarisation, 67 runs (22 atoms, 120 k-points, spin-polarised): 23 to 61 s each on 16 vCPUs, summing to 43 min.", "HSE06 single point (22 atoms, 18 k-points, spin-polarised): 2.7 min on 16 vCPUs (Intel Xeon).", "HSE06 DFPT permittivity and Born charges with their ground state (22 atoms, 18 k-points, further k-points of its own for the field's response, spin-polarised): 7.0 min on 32 vCPUs (Intel Xeon).", "Together these used 21 vCPU-hours."]}}